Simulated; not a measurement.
{"formula": "In2Se2S", "space_group": "I4_1md", "property": "large polarons", "method": {"name": "r²SCAN+rVV10, by Fröhlich's model and Feynman's solution of it, from the band masses, the Born charges and the vibrations at Γ, with the response to a field in r²SCAN", "program": "dft", "known_error": "In our tests on six simple semiconductors and halides, the electrons' coupling lay within 20% of the value that follows from measurements in five (listed by Devreese, arXiv:cond-mat/0004497) and was half of it in CuCl (whose measured phonon we took from memory), and holes, edges of d or f bands and compounds of Pb, Bi or Po weren't tested."}, "notes": ["Spin–orbit coupling is left out. Where the edge is made of the p, d or f levels of In or Se, it can change a mass severalfold, and the other values change with the mass.", "Masses are in electron masses, at the polar phonons' energy from each band edge, and α is the Fröhlich coupling. The model leaves out short-range forces, which can trap a carrier whatever its α.", "Here k is in the reciprocal vectors of the cell that is given.", "The remaining notes are on the crystal's structure and ground state.", "The gap in r²SCAN+rVV10 is typically 20 to 30% too narrow, by our tests."], "caution": "Some of these results are doubtful; see the notes after them.", "structure": {"cell": {"a": 7.421, "c": 11.952}, "sites": [["In", "8b", 0, 0.2388, 0], ["Se", "8b", 0, 0.24, 0.2171], ["S", "4a", 0, 0, 0.6297]], "relaxed_in": "r²SCAN+rVV10", "starting_structure": "a calculated one from the Alexandria database"}, "values": {"electron_frohlich_coupling": 0.96, "electron_polaron_binding_meV": 22, "electron_polaron_mass_m_e": 0.28, "hole_frohlich_coupling": 1.79, "hole_polaron_binding_meV": 41, "hole_polaron_mass_m_e": 1.2, "mean_longitudinal_polar_phonon_meV": 22}, "ground_state": {"method": "r²SCAN+rVV10", "program": "dft", "energy_above_hull_meV_per_atom": 86, "magnetic_order": "none"}, "notes_on_the_results": {"notes": ["ε∞ is 4.93 and ε₀ is 7.93, and 1/ε∞ − 1/ε₀, as a mean over directions, is 0.0767. The longitudinal polar modes that screen most lie between 7 and 44 meV. One mean stands for them only roughly.", "Electrons, at Γ: the conductivity mass is 0.24, and α uses ⟨√m⟩² = 0.24. Summed over the polar modes, α is 0.96, and with a mean phonon of 22 meV the length √(ħ/2mω) is 26.7 Å. The polaron is bound by 21.7 meV, and its mass is 0.28.", "Holes, at Γ: the conductivity mass is 0.80, and α uses ⟨√m⟩² = 0.85, over 2 bands. Summed over the polar modes, α is 1.79, and with a mean phonon of 23 meV the length √(ħ/2mω) is 14.1 Å. The polaron is bound by 41.3 meV, and its mass is 1.2. With the band's anisotropy, the coupling is taken to add to the polaron's mass as α = 2.20 would in a round band. The bands' mixing, which is left out, would make the polaron heavier. By direction and band, the masses run from about 0.19 to 3.5 or more, so one mass stands for them only roughly. Another valley at the zone-boundary point k = (0, 0, 1), 0.13 eV further from the gap, is left out.", "The stiffness against its softest strain is too small, or too uncertain, to tell whether the structure is mechanically stable."]}, "run_times": {"this_property": ["r²SCAN+rVV10 finite-difference Γ-point phonons with their ground state (10 atoms, 75 k-points): 1.7 min on 16 vCPUs (Intel Xeon).", "r²SCAN DFPT permittivity and Born charges with their ground state (10 atoms, 75 k-points, 75-point k-mesh for the density and further k-points of its own for the field's response): 24 s on 16 vCPUs (AMD EPYC).", "r²SCAN+rVV10 single point with band energies (10 atoms, 3×3×3 k-mesh, bands at 49 k-points): 9 s on 16 vCPUs (AMD EPYC).", "r²SCAN+rVV10 single point with band energies, 3 runs (10 atoms, 3×3×3 k-mesh, bands at 3 k-points): 7 to 10 s each on 4 vCPUs (AMD EPYC), summing to 26 s.", "Together these used 37 vCPU-minutes."]}}